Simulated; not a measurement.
{"formula": "Li2AgPaCl8", "space_group": "P-1", "property": "relaxed structure and formation energy", "method": {"name": "r²SCAN+rVV10", "program": "dft", "known_error": "On compounds of Pa to Cm in our tests, with or without rVV10, it missed over 50 measured formation enthalpies by 0.07 to 0.08 eV per atom and 147 volumes by 2.2% on average. Its competing phases and elements may have used any of our builds. Put on one zero, their energies agreed within 0.13 meV per atom in nine of ten, but about one magnetic run in fifty ended in another state."}, "notes": ["The values with spin–orbit coupling rest on a further run, with no atom moved. All the others leave it out. With Pa to Cm we haven't tested the coupling's effect on the formation energy against measurement, and it can differ much between functionals and between programs.", "The hull is built from a list of measured and predicted phases of these elements, in the same method. Most of those were relaxed by a learned potential and then loosely by DFT, which in a few left the potential's cell as it was.", "In our tests the cohesive energies of 22 transition metals missed by 0.4 eV per atom on average, and a compound carries its elements' errors in proportion.", "In our tests the cohesive energies of Th to Cm missed by up to 1 eV per atom.", "A label such as Cl1 counts that element's sites, in the structure's order.", "The formation energy is relative to bcc Li, fcc Ag, tetragonal Pa and Cl₂ molecules.", "Our list of phases has no other structure of this formula, so none was compared.", "Few compounds of Pa have been made, so a missing competing phase is likelier than usual.", "Protactinium has no stable isotope, so this crystal is radioactive.", "Where empty 5f levels set the gap, that in r²SCAN+rVV10 can be far narrower than a hybrid functional's, and we haven't tested it against measurement.", "With spin–orbit coupling a gap in r²SCAN+rVV10 is usually too narrow, so it needn't be nearer the real one than the gap without."], "caution": "Some of these results are doubtful; see the notes after them.", "values": {"formation_energy_eV_per_atom": -1.86, "energy_above_hull_meV_per_atom": 51, "cohesive_energy_eV_per_atom": 3.84, "band_gap_eV": 1.09, "gap_is_direct": false, "least_direct_gap_eV": 1.1, "density_g_per_cm3": 3.41, "volume_Å3_per_atom": 25.83, "magnetic_order": "none", "formation_energy_with_spin_orbit_eV_per_atom": -1.866, "band_gap_with_spin_orbit_eV": 0.92, "least_direct_gap_with_spin_orbit_eV": 0.92, "dimensions_of_bonding": 3, "is_polar": false, "nearest_neighbours_Å": {"Li–Cl": 2.32, "Ag–Cl": 2.48, "Pa–Cl": 2.52}, "neighbours": {"Li": "4 Cl (2 at 2.32 and 2 at 2.44 Å) [LiCl₄ tetrahedron, angles 100 to 126°]", "Ag": "6 Cl (2 at 2.48, 2 at 2.92 and 2 at 3.01 Å, the nearest two 180° apart) [AgCl₆ octahedron, uneven bonds, angles 75 to 105°]", "Pa": "6 Cl (2 at 2.52, 2 at 2.55 and 2 at 2.60 Å) [PaCl₆ octahedron]", "Cl1": "1 Pa at 2.52 Å and 1 Ag at 2.92 Å", "Cl2": "1 Li at 2.44 Å, 1 Pa at 2.60 Å and 1 Ag at 3.01 Å", "Cl3": "2 Li at 2.32 Å and 1 Ag at 2.48 Å", "Cl4": "1 Li at 2.44 Å and 1 Pa at 2.55 Å"}, "shortest_distances_of_other_pairs_Å": {"Li–Li": 2.97}, "lowest_mixture_of_other_formulas": [{"formula": "AgPaCl6", "space_group": "C2/m", "share_of_atoms": 0.667, "formation_energy_eV_per_atom": -1.804, "structure_is_from": "OQMD"}, {"formula": "LiCl", "space_group": "Fm-3m", "share_of_atoms": 0.333, "formation_energy_eV_per_atom": -2.126, "structure_is_from": "the Materials Project"}], "energy_above_that_mixture_meV_per_atom": 51}, "structure": {"cell": {"a": 6.274, "b": 6.514, "c": 8.34, "alpha": 72.02, "beta": 89.04, "gamma": 73.55}, "sites": [["Li", "2i", 0.436, 0.3628, 0.1606], ["Ag", "1a", 0, 0, 0], ["Pa", "1b", 0, 0, 0.5], ["Cl", "2i", 0.1061, 0.2303, 0.6617], ["Cl", "2i", 0.0897, 0.2622, 0.2186], ["Cl", "2i", 0.3875, 0.7478, 0.0582], ["Cl", "2i", 0.401, 0.7442, 0.5513]], "relaxed_in": "r²SCAN+rVV10", "before_relaxation": {"source": "a calculated one from the Alexandria database", "space_group": "P-1", "cell": {"a": 6.56, "b": 7.022, "c": 9.341, "alpha": 68.45, "beta": 84.6, "gamma": 71.08}, "sites": [["Li", "2i", 0.4552, 0.3627, 0.1706], ["Ag", "1a", 0, 0, 0], ["Pa", "1b", 0, 0, 0.5], ["Cl", "2i", 0.0917, 0.2126, 0.637], ["Cl", "2i", 0.1567, 0.2046, 0.2466], ["Cl", "2i", 0.3545, 0.7386, 0.0311], ["Cl", "2i", 0.3719, 0.7123, 0.5844]]}}, "notes_on_the_results": {"notes": ["DFT reaches this structure both by itself and after a learned potential has taken the relaxation's first steps. No distortion of lower symmetry was looked for, except any that an order of spins or orbitals brings, so the crystal may be unstable against one.", "The crystal's relaxation moved far from the starting structure.", "Through its 4 Cl, Li shares an edge with 1 Li, and corners with 3 Ag and 2 Pa. Through its 6 Cl, Ag shares edges with 2 Pa, and corners with 6 Li. Through its 6 Cl, Pa shares edges with 2 Ag, and corners with 4 Li.", "No moments survive from a start with parallel spins.", "The band gap is indirect, from the zone-boundary point k = (0, 0.5, 0.5) to the zone-boundary point k = (0.5, 0.5, 0). The least direct gap lies at the zone-boundary point k = (0, 0.5, 0.5). Here k is in the reciprocal axes of the conventional cell."]}, "run_times": {"relaxation_and_ground_state": ["The learned potential PET-MAD, first guess at the structure, which DFT may not use (12 atoms): 10 s on 4 vCPUs (AMD EPYC).", "r²SCAN+rVV10 single point, 3 runs (12 atoms): from 5 s (36 k-points, spin-polarised) to 6 s (140 k-points) on 16 vCPUs (AMD EPYC), summing to 16 s.", "r²SCAN+rVV10 single point (12 atoms, 24 k-points): 9 s on 4 vCPUs (Intel Xeon).", "r²SCAN+rVV10 relaxation, 3 runs (12 atoms): from 9 s (24 k-points, 2 steps) to 16 s (36 k-points, 10 steps) on 16 vCPUs (Intel Xeon), summing to 36 s.", "r²SCAN+rVV10 single point with band energies, 2 runs (12 atoms, 36 k-points): 10 s (bands at 22 k-points) and 12 s (bands at 102 k-points) on 16 vCPUs.", "r²SCAN+rVV10+SOC single point with band energies, 2 runs (12 atoms, 24 k-points): 6 s (bands at 13 k-points) and 17 s (with a search for the band edges over many further k-points) on 16 vCPUs.", "Together these used 27 vCPU-minutes."]}}